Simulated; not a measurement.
{"formula": "GeSi3", "space_group": "P-4m2", "property": "band gap's change with temperature", "method": {"name": "the non-adiabatic theory of Allen, Heine and Cardona, with r²SCAN's electrons and harmonic phonons from displaced atoms in a supercell, and a learned potential's thermal expansion", "program": "VASP 6.6.1, with our DFT code for the Born charges, the electronic permittivity and the expansion's effect on the gap; UPET 0.3.1 for the learned potentials; phonopy 4.13.0 to test the phonons; and our own scripts for the force constants, the longest polar waves, Fröhlich's estimate and the expansion", "known_error": "In our tests on tetrahedral group IV, III–V and II–VI semiconductors, 12 slopes near 300 K were typically 12% off measurement, mostly too gentle, and 15 zero-point shifts 40% off (most against the values in Miglio et al., arXiv:2011.12765), mostly too large in size, but other crystals may err far more: in LiH the method missed nearly all of the gap's measured fall from 0 to 300 K."}, "notes": ["Each shift, and each change of the cell, is from the static crystal, whose atoms are at rest. A band edge's shift is positive upward in energy. The edges' wave vectors are the ground state's, and a real or warm crystal may order its valleys otherwise. Excitons, spin–orbit coupling and the phonons' anharmonicity are left out.", "The thermal expansion is by the quasi-harmonic approximation to first order, in the learned potential PET-OMAD, on a structure that the potential relaxed and DFT didn't. Its strains are put on the cell that is given, and DFT gives their effect on the gap.", "Such potentials' expansions are typically 10 to 20% off measurement, and sometimes far more, and they often err on which axis expands more.", "The phonons were calculated in one supercell, of 64 atoms and with one wave vector for its electrons, and interpolated to a mesh of 32×32×22, with a correction for longer polar waves.", "Fröhlich's binding, αħω, is what the field of the polar phonons alone would give a carrier at its band edge, and is only for comparison. Its mass is the square of the mean of √m over directions and over the edge's bands, a polar phonon's energy from the edge.", "The gap at 300 K is the ground state's gap plus the shift, so it has that gap's error."], "structure": {"cell": {"a": 3.885, "c": 5.493}, "sites": [["Ge", "1a", 0, 0, 0], ["Si", "1c", 0.5, 0.5, 0.5], ["Si", "2g", 0, 0.5, 0.2549]], "relaxed_in": "r²SCAN", "starting_structure": "an ordered model of a disordered alloy, made by putting other elements into a structure from the Materials Project or the Crystallography Open Database and relaxing it with the learned potential PET-OMat"}, "values": {"slope_at_300_K_meV_per_K": -0.19, "zero_point_shift_meV": -42, "shift_at_300_K_meV": -77, "change_from_0_to_300_K_meV": -35, "band_gap_at_300_K_in_r²SCAN_eV": 0.48, "by_vibrations_at_a_fixed_lattice": {"slope_at_300_K_meV_per_K": -0.22, "zero_point_shift_meV": -53, "shift_at_300_K_meV": -93}, "by_thermal_expansion": {"slope_at_300_K_meV_per_K": 0.03, "zero_point_shift_meV": 12, "shift_at_300_K_meV": 16}, "valence_edge_at_a_fixed_lattice": {"at": "Γ", "slope_at_300_K_meV_per_K": 0.12, "zero_point_shift_meV": 29, "shift_at_300_K_meV": 51}, "conduction_edge_at_a_fixed_lattice": {"at": "M", "slope_at_300_K_meV_per_K": -0.1, "zero_point_shift_meV": -24, "shift_at_300_K_meV": -42}, "frohlich_coupling": {"hole": 0.00037, "electron": 0.00039}, "frohlich_binding_meV": {"hole": 0.0, "electron": 0.0}, "frohlich_mass_m_e": {"hole": 0.31, "electron": 0.33}, "mean_electronic_permittivity": 12.3, "mean_static_permittivity": 12.3, "mean_polar_phonon_meV": 33, "mean_phonon_meV": 37, "rms_displacement_along_one_axis_pm": {"Si": {"0 K": 4.8, "300 K": 7.8}, "Ge": {"0 K": 4.0, "300 K": 7.7}}, "volume_change_in_a_learned_potential_percent": {"0 K": 0.49, "300 K": 0.57}, "axes_change_at_300_K_in_a_learned_potential_percent": {"a": 0.22, "c": 0.13}}, "ground_state": {"method": "r²SCAN", "program": "our DFT code", "energy_above_hull_meV_per_atom": 8, "band_gap_eV": 0.55, "magnetic_order": "none"}, "notes_on_the_results": {"notes": ["A second learned potential, PET-MAD, gives its own expansion, likewise of a structure that it relaxed, which moves the gap by +11 meV at 0 K and +16 meV at 300 K, with a slope of +0.032 meV/K.", "Halving that mesh moves the shifts at 0 and 300 K by 0 and 0 meV, and the slope by 0.00 meV/K.", "In VASP's runs for the vibrations, the gap between the wave vectors of the ground state's edges is 0.56 eV before any shift.", "The remaining notes are on the crystal's structure and ground state.", "At its size, the gap in r²SCAN is typically 20 to 40% too narrow, by our tests, and can be under half the real one."]}, "run_times": {"this_property": ["Our DFT code, r²SCAN single point, 8 runs (4 atoms): from 5 s (256 k-points) to 7 s (490 k-points) on 4 vCPUs (AMD EPYC), summing to 51 s.", "Our DFT code, r²SCAN DFPT permittivity and Born charges with their ground state (4 atoms, 256 k-points, 1,372-point k-mesh for the density and further k-points of its own for the field's response): 26 s on 4 vCPUs (AMD EPYC).", "The learned potential PET-OMAD, relaxation, and quasi-harmonic phonons in supercells (4-atom unit cell): 55 s on 4 vCPUs (Intel Xeon).", "Our DFT code, r²SCAN single point with band energies, 8 runs (4 atoms, 256 k-points): from 6 s to 7 s (both of those: bands at 49 k-points) on 4 vCPUs (AMD EPYC), summing to 50 s.", "The learned potential PET-MAD, relaxation, and quasi-harmonic phonons in supercells (4-atom unit cell): 79 s on 4 vCPUs (Intel Xeon)."]}}